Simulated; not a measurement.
{"formula": "Sr2Pd4SnBi3", "space_group": "P-4m2", "property": "electric field gradients and quadrupole couplings", "method": {"name": "r²SCAN+rVV10", "program": "our DFT code", "known_error": "In our tests on 74 crystals, 83 quadrupole couplings of various elements lay typically 10% from the measured ones, and within 25% four times in five, though small ones can be far off."}, "notes": ["The gradients are for atoms at rest. Vzz is the tensor's principal value of largest size. A coupling is the size of eQVzz/h, for the isotope's tabulated quadrupole moment Q (Stone, IAEA, INDC(NDS)-0833, 2021, and for Bi arXiv:2503.19488). A site's number counts its element's sites in the structure's order. The gradients are calculated with harder PAW data than usual, which can change the gradients at elements other than Bi by about a tenth.", "Spin–orbit coupling is left out, which can move the gradients at and beside Sn and Bi. In our tests it moved some heavy elements' by next to nothing, and Bi's in Bi₂Se₃ by over half."], "caution": "Some of these results are doubtful; see the notes after them.", "values": {"sites": {"Sr": {"Vzz_1e21_V_per_m2": -0.88, "asymmetry": 0.74, "isotope": "87Sr", "quadrupole_coupling_size_MHz": 6.47, "highest_NQR_line_MHz": 1.03}, "Pd1": {"Vzz_1e21_V_per_m2": 1.47, "asymmetry": 0.0, "isotope": "105Pd", "quadrupole_coupling_size_MHz": 23.5, "highest_NQR_line_MHz": 7.04}, "Pd2": {"Vzz_1e21_V_per_m2": 1.2, "asymmetry": 0.0, "isotope": "105Pd", "quadrupole_coupling_size_MHz": 19.2, "highest_NQR_line_MHz": 5.75}, "Pd3": {"Vzz_1e21_V_per_m2": null}, "Sn": {"Vzz_1e21_V_per_m2": -13.2, "asymmetry": 0.0}, "Bi1": {"Vzz_1e21_V_per_m2": -35.5, "asymmetry": 0.0, "Vzz_axis": "along c", "isotope": "209Bi", "quadrupole_coupling_size_MHz": 362, "highest_NQR_line_MHz": 60.3}, "Bi2": {"Vzz_1e21_V_per_m2": 10.2, "asymmetry": 0.46, "Vzz_axis": "along c (towards a neighbouring Pd)", "isotope": "209Bi", "quadrupole_coupling_size_MHz": 105, "highest_NQR_line_MHz": 17.1}}}, "structure": {"cell": {"a": 4.731, "c": 10.959}, "sites": [["Sr", "2g", 0, 0.5, 0.2403], ["Pd", "1a", 0, 0, 0], ["Pd", "1b", 0.5, 0.5, 0], ["Pd", "2g", 0, 0.5, 0.626], ["Sn", "1c", 0.5, 0.5, 0.5], ["Bi", "1d", 0, 0, 0.5], ["Bi", "2g", 0, 0.5, 0.8718]], "relaxed_in": "r²SCAN+rVV10", "starting_structure": "a calculated one from the Alexandria database"}, "ground_state": {"method": "r²SCAN+rVV10", "program": "our DFT code", "energy_above_hull_meV_per_atom": 39, "magnetic_order": "none"}, "notes_on_the_results": {"notes": ["In 10²¹ V/m², Vzz comes out as +0.19 (asymmetry 0.40) at Pd3. That isn't given as a value, since it changes much with the k-points.", "At Bi2, a coarser mesh of k-points changes the gradient by 6%.", "By Löwdin's projections, Bi1's p orbital along the axis of Vzz holds 1.24 electrons, and the two across it 1.02 each on average; Bi2's p orbital along the axis of Vzz holds 1.11 electrons, and the two across it 1.19 each on average. These counts move charge from anions to cations, so they compare only between sites with like neighbours, and to about 0.03 electron. In our tests such counts followed large changes of a gradient, but not always those of about 10%.", "The gradient at Pd1 and Pd2 is what is left of large parts that cancel. In our repeats of gradients over 0.3 × 10²¹ V/m² that passed our other checks, our DFT code's and VASP's sizes differed by over a quarter at 3 of 36 sites of Pd and 12 of 55 of Pt.", "At Sr, Pd1, Pd2 and Sn, a coarser mesh of k-points may change the gradient by up to a quarter, or by 0.04 × 10²¹ V/m² where it is small."]}, "run_times": {"this_property": ["Our DFT code, r²SCAN+rVV10 single point with electric field gradients, 2 runs (10 atoms, 800 eV cutoff): 72 s (768 k-points) and 1.8 min (1,620 k-points) on 16 vCPUs (AMD EPYC).", "Our DFT code, r²SCAN+rVV10 single point (10 atoms, 384 k-points): 53 s on 4 vCPUs (AMD EPYC).", "Together these used 51 vCPU-minutes."]}}